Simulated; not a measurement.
{"formula": "C16H13ClO3S", "space_group": "P-1", "property": "relaxed structure and formation energy", "method": {"name": "r²SCAN+rVV10", "program": "dft", "known_error": "On molecular and organic crystals with hydrogen in our tests, none with a Hubbard U, it put 14 formation energies 0.1 eV per atom below their measured enthalpies, and made volumes 5% too small, on average. Its competing phases and elements may have used any of our builds. Put on one zero, their energies agreed within 0.13 meV per atom in nine of ten, but about one magnetic run in fifty ended in another state."}, "notes": ["The hull is built from a list of measured and predicted phases of these elements, in the same method. Most of those were relaxed by a learned potential and then loosely by DFT, which in a few left the potential's cell as it was.", "The formation energy leaves out zero-point energy, which matters with so much hydrogen.", "The cohesive energy is relative to free atoms, and not to free molecules.", "An organic compound can lie far above the hull and still keep, since its bonds change only over high barriers.", "The groups are judged by their atoms' distances, and leave out bonds to metals.", "A label such as C1 counts that element's sites, in the structure's order.", "The formation energy is relative to graphite, H₂ molecules, O₂ molecules, orthorhombic S₈ and Cl₂ molecules.", "Our list of phases has no other structure of this formula, so none was compared.", "In a crystal of molecules, the gap in r²SCAN+rVV10 was typically 35 to 45% narrower than by G₀W₀ in our tests."], "structure": {"cell": {"a": 8.018, "b": 8.811, "c": 10.494, "alpha": 83.82, "beta": 81.89, "gamma": 71.44}, "sites": [["C", "2i", 0.0094, 0.3525, 0.3183], ["C", "2i", 0.0831, 0.6913, 0.5588], ["C", "2i", 0.0942, 0.5286, 0.1803], ["C", "2i", 0.1068, 0.2696, 0.2154], ["C", "2i", 0.1174, 0.6704, 0.1245], ["C", "2i", 0.1641, 0.3821, 0.1233], ["C", "2i", 0.2164, 0.6618, 0.0043], ["C", "2i", 0.2607, 0.3771, 0.0014], ["C", "2i", 0.2874, 0.518, 0.9419], ["C", "2i", 0.2898, 0.128, 0.6621], ["C", "2i", 0.3146, 0.0331, 0.7768], ["C", "2i", 0.3779, 0.9877, 0.2542], ["C", "2i", 0.3987, 0.8931, 0.3692], ["C", "2i", 0.3923, 0.5177, 0.8116], ["C", "2i", 0.4328, 0.1662, 0.5919], ["C", "2i", 0.4802, 0.9762, 0.8206], ["H", "2i", 0.0403, 0.8206, 0.5383], ["H", "2i", 0.058, 0.6317, 0.4808], ["H", "2i", 0.0619, 0.7821, 0.171], ["H", "2i", 0.1604, 0.1725, 0.6287], ["H", "2i", 0.2263, 0.6503, 0.5633], ["H", "2i", 0.2026, 0.006, 0.8331], ["H", "2i", 0.2374, 0.7708, 0.957], ["H", "2i", 0.2867, 0.8663, 0.4256], ["H", "2i", 0.3107, 0.2666, 0.9523], ["H", "2i", 0.354, 0.6367, 0.7616], ["H", "2i", 0.3736, 0.4318, 0.7516], ["H", "2i", 0.4659, 0.5155, 0.1795], ["H", "2i", 0.4978, 0.9048, 0.9112], ["O", "2i", -0.0009, 0.5101, 0.2978], ["O", "2i", 0.0462, 0.0008, 0.2946], ["O", "2i", 0.1803, 0.0367, 0.0682], ["S", "2i", 0.1637, 0.0648, 0.203], ["Cl", "2i", 0.4015, 0.2915, 0.4519]], "relaxed_in": "r²SCAN+rVV10", "before_relaxation": {"source": "a measured one from the Crystallography Open Database", "space_group": "P-1", "cell": {"a": 8.1, "b": 8.862, "c": 10.69, "alpha": 84.02, "beta": 81.51, "gamma": 72.38}, "sites": [["C", "2i", 0.0185, 0.3491, 0.3149], ["C", "2i", 0.0727, 0.6939, 0.5628], ["C", "2i", 0.1002, 0.5244, 0.177], ["C", "2i", 0.1141, 0.2676, 0.2148], ["C", "2i", 0.1218, 0.6647, 0.1207], ["C", "2i", 0.1698, 0.3796, 0.1225], ["C", "2i", 0.2189, 0.6561, 0.0032], ["C", "2i", 0.2658, 0.374, 0.0029], ["C", "2i", 0.2913, 0.5133, 0.9434], ["C", "2i", 0.2983, 0.1286, 0.665], ["C", "2i", 0.319, 0.0353, 0.7767], ["C", "2i", 0.3768, 0.9892, 0.2545], ["C", "2i", 0.3946, 0.8962, 0.3667], ["C", "2i", 0.3969, 0.5119, 0.8152], ["C", "2i", 0.4415, 0.1636, 0.5956], ["C", "2i", 0.4807, 0.9771, 0.8185], ["H", "2i", 0.0343, 0.8093, 0.5459], ["H", "2i", 0.0455, 0.6426, 0.4948], ["H", "2i", 0.0727, 0.7621, 0.1605], ["H", "2i", 0.1867, 0.1683, 0.6362], ["H", "2i", 0.1989, 0.6584, 0.5665], ["H", "2i", 0.2211, 0.0109, 0.825], ["H", "2i", 0.2374, 0.7505, 0.9611], ["H", "2i", 0.2963, 0.8741, 0.4165], ["H", "2i", 0.3128, 0.2767, 0.9628], ["H", "2i", 0.3538, 0.6143, 0.7684], ["H", "2i", 0.386, 0.427, 0.7681], ["H", "2i", 0.4802, 0.5063, 0.1744], ["H", "2i", 0.4944, 0.9149, 0.8963], ["O", "2i", 0.0076, 0.5064, 0.2942], ["O", "2i", 0.0498, 0.0024, 0.2908], ["O", "2i", 0.1875, 0.0371, 0.0711], ["S", "2i", 0.1683, 0.065, 0.2029], ["Cl", "2i", 0.4143, 0.2855, 0.4579]]}}, "values": {"formation_energy_eV_per_atom": -0.162, "energy_above_hull_meV_per_atom": 230, "cohesive_energy_eV_per_atom": 5.06, "band_gap_eV": 3.21, "gap_is_direct": false, "least_direct_gap_eV": 3.23, "density_g_per_cm3": 1.53, "volume_Å3_per_atom": 10.21, "magnetic_order": "none", "covalent_groups_of_non_metals_per_formula_unit": {"C16H13ClO3S": 1}, "dimensions_of_bonding": 0, "is_polar": false, "nearest_neighbours_Å": {"C–H": 1.08, "C–O": 1.36, "C–C": 1.37, "O–S": 1.44, "C–Cl": 1.74}, "neighbours": {"C1 and C3": "1 O at 1.36 to 1.38 Å and 2 C at 1.37 to 1.47 Å", "C2 and C14": "3 H at 1.09 Å and 1 C at 1.47 to 1.50 Å", "C4 and C12": "2 C at 1.37 to 1.44 Å (108 to 122° apart) and 1 S at 1.73 to 1.77 Å", "C5, C7, C8, C10, C11, C13 and C16": "1 H at 1.08 Å and 2 C at 1.38 to 1.40 Å (C–C–C 116 to 122°)", "C6 and C9": "3 C at 1.39 to 1.50 Å", "C15": "2 C at 1.39 Å (122° apart) and 1 Cl at 1.74 Å", "H1, H2, H3, H4, H5, H6, H7, H8, H9, H10, H11, H12 and H13": "1 C at 1.08 to 1.09 Å", "O1": "2 C at 1.36 and 1.38 Å (108° apart)", "O2 and O3": "1 S at 1.44 to 1.45 Å", "S": "2 O at 1.44 and 1.45 Å (119° apart) and 2 C at 1.73 and 1.77 Å", "Cl": "1 C at 1.74 Å"}, "lowest_mixture_of_other_formulas": [{"formula": "C", "share_of_atoms": 0.426}, {"formula": "(H3O)Cl·2H2O", "space_group": "Cc", "share_of_atoms": 0.324, "formation_energy_eV_per_atom": -1.036, "structure_is_from": "the Materials Project"}, {"formula": "CH4", "space_group": "I-43m", "share_of_atoms": 0.221, "formation_energy_eV_per_atom": -0.258, "structure_is_from": "the Materials Project"}, {"formula": "S", "share_of_atoms": 0.029}], "energy_above_that_mixture_meV_per_atom": 230}, "measured": ["Measured at 173 K: a = 8.100 Å, b = 8.862 Å, c = 10.690 Å, α = 84.02°, β = 81.51° and γ = 72.38° (Seo et al., Acta Crystallographica E, 2011; COD 2232027). The relaxed volume is 3.8% smaller. In the measured cell, the relaxed fractional coordinates put every atom but H within 0.13 Å of its measured place, and every H within 0.23 Å. A measured place of H is often rough, above all where it was found with X-rays, which hardly see H and put it too near the atom that it is bonded to."], "notes_on_the_results": {"notes": ["DFT reaches this structure both by itself and after a learned potential has taken the relaxation's first steps. No distortion of lower symmetry was looked for, except any that an order of spins or orbitals brings, so the crystal may be unstable against one.", "The strongest bonds, judged by their lengths, form separate C₁₆H₁₃O₃SCl groups, and the shortest contact between those is H–H at 2.28 Å. Between atoms other than H it is C–O at 3.10 Å.", "No moments survive from a start with parallel spins.", "The band gap is indirect, from the zone-boundary point k = (0.5, 0, 0) to Γ. The least direct gap lies at the zone-boundary point k = (0.5, 0.5, 0). Here k is in the reciprocal axes of the conventional cell."]}, "run_times": {"relaxation_and_ground_state": ["The learned potential PET-MAD, first guess at the structure, which DFT may not use (68 atoms): 53 s on 4 vCPUs (AMD EPYC).", "r²SCAN+rVV10 single point, 2 runs (68 atoms, spin-polarised): 21 s (18 k-points) and 22 s (12 k-points) on 16 vCPUs (Intel Xeon).", "r²SCAN+rVV10 relaxation, 4 runs (68 atoms): from 14 s (18 k-points, 2 steps) to 27 s (12 k-points, 15 steps) on 16 vCPUs, summing to 88 s.", "r²SCAN+rVV10 single point with band energies, 3 runs (68 atoms, 18 k-points): from 12 s (bands at 15 k-points) to 31 s (bands at 53 k-points) on 16 vCPUs, summing to 59 s.", "Together these used 54 vCPU-minutes."]}}